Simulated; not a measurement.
{"formula": "Mg6NbGa12", "space_group": "R-3", "property": "Bader charges", "method": {"name": "r²SCAN, with Bader's analysis of the density", "program": "our DFT code", "known_error": "In our tests on over 100 crystals, our DFT code's and VASP's mean charges of an element differed by 0.01 e in the median, and by about 0.3 e at most, in perchlorates, where our DFT code's match a calculation with all the electrons."}, "notes": ["Sites are numbered by element in the order of the structure's list, and are given only where an element's atoms differ by 0.05 e or more.", "A Bader charge is not an oxidation state: in a salt it's usually smaller, and in an alloy it also counts how the atoms share the space.", "Our own script averages the atoms' charges, and gives any maximum of the density on a bond between two like atoms of a non-metal or metalloid to those atoms.", "Electrons between the atoms, as in an electride, count as an atom's unless the density has a maximum there."], "structure": {"cell": {"a": 12.872, "c": 7.07}, "sites": [["Mg", "18f", 0.0304, 0.2701, 0.3495], ["Nb", "3a", 0, 0, 0], ["Ga", "18f", 0.0112, 0.1369, 0.6798], ["Ga", "18f", 0.0732, 0.5601, 0.6648]], "relaxed_in": "r²SCAN", "starting_structure": "a calculated one from the Alexandria database"}, "values": {"mean_charges_e": {"Mg": 1.51, "Nb": 0.73, "Ga": -0.82}, "charges_of_unlike_sites_e": {"Ga1": -0.72, "Ga2": -0.91}, "mean_basin_volumes_Å3": {"Mg": 6.7, "Nb": 16.8, "Ga": 23.4}}, "ground_state": {"method": "r²SCAN", "program": "our DFT code", "energy_above_hull_meV_per_atom": 138, "magnetic_order": "none"}, "run_times": {"this_property": ["Our DFT code, r²SCAN single point with Bader charges (19 atoms, 7×7×7 k-mesh): 33 s on 16 vCPUs (Intel Xeon)."]}}